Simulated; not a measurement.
{"series": "The resistance that guests add to the Σ5 (001) twist boundary of Ir (fcc)", "what_changes": "the guest", "about": "These values are gathered from the members' own records, and the series may have further members that aren't given here. A pair of members is compared in the methods that have both. The methods disagree on it if two put it in opposite orders, each by more than any stated margin, and it's otherwise too close to tell if one is within that margin. Signs are counted likewise. A percentage is null where the mean size is within the margin. Agreement between methods doesn't show that they're right.", "quantities": [{"quantity": "the added specific resistance at 1.35 guests per nm², in fΩ m²", "methods_and_checks": [{"for": ["Ag", "Al", "B", "C", "Cl", "Cu", "F", "H", "Mg", "Mo", "N", "O", "P", "Ru", "S", "Si", "Sn", "Ta", "Ti", "W", "Zn"], "about": "Landauer transmission from plane-wave DFT, in r²SCAN, PBEsol, LAK (the meta-GGA of Lebeda, Aschebrock and Kümmel) and PBEsol+SOC (with spin–orbit coupling), across one flat, ordered boundary that r²SCAN relaxed from potentials' proposals. The resistance leaves out the perfect crystals' ballistic one. We found no usable measurement of what a known amount of an impurity adds to a boundary's resistance. On elemental metals' clean boundaries this method missed its lab check, as in earlier studies, since real polycrystals resisted up to several times as much. The guests are an ordered array, relaxed from the lowest site that a dilute search found."}, {"for": ["Co", "Mn"], "about": "The resistance leaves out the perfect crystals' ballistic one. We found no usable measurement of what a known amount of an impurity adds to a boundary's resistance. On elemental metals' clean boundaries this method missed its lab check, as in earlier studies, since real polycrystals resisted up to several times as much. The guests are an ordered array, relaxed from the lowest site that a dilute search found."}], "members": [{"member": "Ag", "note": "The clean boundary has 0.604 fΩ m² in r²SCAN. In r²SCAN and PBEsol and LAK and PBEsol+SOC this cell or the clean one lacks the second, refined self-consistent run, so their difference is less sure.", "r²SCAN": 0.075, "PBEsol": 0.071, "LAK": 0.084, "PBEsol+SOC": 0.065}, {"member": "Al", "note": "The clean boundary has 0.604 fΩ m² in r²SCAN. In r²SCAN and PBEsol and LAK and PBEsol+SOC this cell or the clean one lacks the second, refined self-consistent run, so their difference is less sure.", "r²SCAN": 0.046, "PBEsol": 0.042, "LAK": 0.05, "PBEsol+SOC": 0.045}, {"member": "B", "note": "The clean boundary has 0.604 fΩ m² in r²SCAN. In r²SCAN and PBEsol and LAK and PBEsol+SOC this cell or the clean one lacks the second, refined self-consistent run, so their difference is less sure.", "r²SCAN": 0.02, "PBEsol": 0.016, "LAK": 0.025, "PBEsol+SOC": 0.016}, {"member": "C", "note": "The clean boundary has 0.604 fΩ m² in r²SCAN. In r²SCAN and PBEsol and LAK and PBEsol+SOC this cell or the clean one lacks the second, refined self-consistent run, so their difference is less sure.", "r²SCAN": 0.001, "PBEsol": -0.003, "LAK": 0.004, "PBEsol+SOC": 0.001}, {"member": "Cl", "note": "The clean boundary has 0.604 fΩ m² in r²SCAN. In r²SCAN and PBEsol and LAK and PBEsol+SOC this cell or the clean one lacks the second, refined self-consistent run, so their difference is less sure.", "r²SCAN": 0.063, "PBEsol": 0.057, "LAK": 0.07, "PBEsol+SOC": 0.062}, {"member": "Co", "r²SCAN": 0.04, "PBEsol": 0.02, "LDA": 0.014}, {"member": "Cu", "note": "The clean boundary has 0.604 fΩ m² in r²SCAN. In r²SCAN and PBEsol and LAK and PBEsol+SOC this cell or the clean one lacks the second, refined self-consistent run, so their difference is less sure.", "r²SCAN": 0.062, "PBEsol": 0.059, "LAK": 0.069, "PBEsol+SOC": 0.054}, {"member": "F", "note": "The clean boundary has 0.604 fΩ m² in r²SCAN. In r²SCAN and PBEsol and LAK and PBEsol+SOC this cell or the clean one lacks the second, refined self-consistent run, so their difference is less sure.", "r²SCAN": 0.05, "PBEsol": 0.046, "LAK": 0.055, "PBEsol+SOC": 0.048}, {"member": "H", "note": "The clean boundary has 0.604 fΩ m² in r²SCAN. In r²SCAN and PBEsol and LAK and PBEsol+SOC this cell or the clean one lacks the second, refined self-consistent run, so their difference is less sure.", "r²SCAN": 0.013, "PBEsol": 0.012, "LAK": 0.015, "PBEsol+SOC": 0.012}, {"member": "Mg", "note": "The clean boundary has 0.604 fΩ m² in r²SCAN. In r²SCAN and PBEsol and LAK and PBEsol+SOC this cell or the clean one lacks the second, refined self-consistent run, so their difference is less sure.", "r²SCAN": 0.097, "PBEsol": 0.089, "LAK": 0.11, "PBEsol+SOC": 0.084}, {"member": "Mn", "r²SCAN": 0.07, "PBEsol": 0.053, "LDA": 0.049}, {"member": "Mo", "note": "The clean boundary has 0.604 fΩ m² in r²SCAN. In r²SCAN and PBEsol and LAK and PBEsol+SOC this cell or the clean one lacks the second, refined self-consistent run, so their difference is less sure.", "r²SCAN": 0.057, "PBEsol": 0.055, "LAK": 0.06, "PBEsol+SOC": 0.053}, {"member": "N", "note": "The clean boundary has 0.604 fΩ m² in r²SCAN. In r²SCAN and PBEsol and LAK and PBEsol+SOC this cell or the clean one lacks the second, refined self-consistent run, so their difference is less sure.", "r²SCAN": -0.008, "PBEsol": -0.013, "LAK": -0.005, "PBEsol+SOC": -0.007}, {"member": "O", "note": "The clean boundary has 0.604 fΩ m² in r²SCAN. In r²SCAN and PBEsol and LAK and PBEsol+SOC this cell or the clean one lacks the second, refined self-consistent run, so their difference is less sure.", "r²SCAN": 0.075, "PBEsol": 0.067, "LAK": 0.084, "PBEsol+SOC": 0.069}, {"member": "P", "note": "The clean boundary has 0.604 fΩ m² in r²SCAN. In r²SCAN and PBEsol and LAK and PBEsol+SOC this cell or the clean one lacks the second, refined self-consistent run, so their difference is less sure.", "r²SCAN": 0.076, "PBEsol": 0.069, "LAK": 0.085, "PBEsol+SOC": 0.069}, {"member": "Ru", "note": "The clean boundary has 0.604 fΩ m² in r²SCAN. In r²SCAN and PBEsol and LAK and PBEsol+SOC this cell or the clean one lacks the second, refined self-consistent run, so their difference is less sure.", "r²SCAN": 0.015, "PBEsol": 0.014, "LAK": 0.014, "PBEsol+SOC": 0.01}, {"member": "S", "note": "The clean boundary has 0.604 fΩ m² in r²SCAN. In r²SCAN and PBEsol and LAK and PBEsol+SOC this cell or the clean one lacks the second, refined self-consistent run, so their difference is less sure.", "r²SCAN": 0.079, "PBEsol": 0.071, "LAK": 0.089, "PBEsol+SOC": 0.075}, {"member": "Si", "note": "The clean boundary has 0.604 fΩ m² in r²SCAN. In r²SCAN and PBEsol and LAK and PBEsol+SOC this cell or the clean one lacks the second, refined self-consistent run, so their difference is less sure.", "r²SCAN": 0.034, "PBEsol": 0.029, "LAK": 0.038, "PBEsol+SOC": 0.031}, {"member": "Sn", "note": "The clean boundary has 0.604 fΩ m² in r²SCAN. In r²SCAN and PBEsol and LAK and PBEsol+SOC this cell or the clean one lacks the second, refined self-consistent run, so their difference is less sure.", "r²SCAN": 0.136, "PBEsol": 0.126, "LAK": 0.153, "PBEsol+SOC": 0.114}, {"member": "Ta", "note": "The clean boundary has 0.604 fΩ m² in r²SCAN. In r²SCAN and PBEsol and LAK and PBEsol+SOC this cell or the clean one lacks the second, refined self-consistent run, so their difference is less sure.", "r²SCAN": 0.072, "PBEsol": 0.07, "LAK": 0.076, "PBEsol+SOC": 0.068}, {"member": "Ti", "note": "The clean boundary has 0.604 fΩ m² in r²SCAN. In r²SCAN and PBEsol and LAK and PBEsol+SOC this cell or the clean one lacks the second, refined self-consistent run, so their difference is less sure.", "r²SCAN": 0.075, "PBEsol": 0.073, "LAK": 0.078, "PBEsol+SOC": 0.071}, {"member": "W", "note": "The clean boundary has 0.604 fΩ m² in r²SCAN. In r²SCAN and PBEsol and LAK and PBEsol+SOC this cell or the clean one lacks the second, refined self-consistent run, so their difference is less sure.", "r²SCAN": 0.061, "PBEsol": 0.059, "LAK": 0.065, "PBEsol+SOC": 0.058}, {"member": "Zn", "note": "The clean boundary has 0.604 fΩ m² in r²SCAN. In r²SCAN and PBEsol and LAK and PBEsol+SOC this cell or the clean one lacks the second, refined self-consistent run, so their difference is less sure.", "r²SCAN": 0.089, "PBEsol": 0.082, "LAK": 0.099, "PBEsol+SOC": 0.075}], "agreement": {"margin": 0.018, "PBEsol against r²SCAN": {"on_each_member's_sign": {"agree": 18, "disagree": 0, "too_close_to_tell": 5}, "on_each_pair's_order": {"agree": 159, "disagree": 0, "too_close_to_tell": 94}, "mean_difference": -0.00583, "mean_absolute_difference_as_percent_of_the_mean_size": 10.2, "mean_absolute_difference_in_changes_between_members_as_percent_of_their_mean_size": 12.8}, "LAK against r²SCAN": {"on_each_member's_sign": {"agree": 17, "disagree": 0, "too_close_to_tell": 4}, "on_each_pair's_order": {"agree": 141, "disagree": 0, "too_close_to_tell": 69}, "mean_difference": 0.00619, "mean_absolute_difference_as_percent_of_the_mean_size": 11.0, "mean_absolute_difference_in_changes_between_members_as_percent_of_their_mean_size": 11.8}, "PBEsol+SOC against r²SCAN": {"on_each_member's_sign": {"agree": 16, "disagree": 0, "too_close_to_tell": 5}, "on_each_pair's_order": {"agree": 131, "disagree": 0, "too_close_to_tell": 79}, "mean_difference": -0.00548, "mean_absolute_difference_as_percent_of_the_mean_size": 9.7, "mean_absolute_difference_in_changes_between_members_as_percent_of_their_mean_size": 14.5}, "LDA against r²SCAN": {"on_each_member's_sign": {"agree": 1, "disagree": 0, "too_close_to_tell": 1}, "on_each_pair's_order": {"agree": 1, "disagree": 0}, "mean_difference": -0.0235, "mean_absolute_difference_as_percent_of_the_mean_size": 42.7, "mean_absolute_difference_in_changes_between_members_as_percent_of_their_mean_size": 16.7}}}, {"quantity": "the added specific resistance at 2.71 guests per nm², in fΩ m²", "methods_and_checks": [{"for": ["Ag", "Al", "B", "C", "Cl", "Cu", "F", "H", "Mg", "Mo", "N", "O", "P", "Ru", "S", "Si", "Sn", "Ta", "Ti", "W", "Zn"], "about": "Landauer transmission from plane-wave DFT, in r²SCAN, PBEsol, LAK (the meta-GGA of Lebeda, Aschebrock and Kümmel) and PBEsol+SOC (with spin–orbit coupling), across one flat, ordered boundary that r²SCAN relaxed from potentials' proposals. The resistance leaves out the perfect crystals' ballistic one. We found no usable measurement of what a known amount of an impurity adds to a boundary's resistance. On elemental metals' clean boundaries this method missed its lab check, as in earlier studies, since real polycrystals resisted up to several times as much. The guests are an ordered array, relaxed from the lowest site that a dilute search found."}, {"for": ["Co", "Mn"], "about": "The resistance leaves out the perfect crystals' ballistic one. We found no usable measurement of what a known amount of an impurity adds to a boundary's resistance. On elemental metals' clean boundaries this method missed its lab check, as in earlier studies, since real polycrystals resisted up to several times as much. The guests are an ordered array, relaxed from the lowest site that a dilute search found."}], "members": [{"member": "Ag", "note": "The clean boundary has 0.604 fΩ m² in r²SCAN. In r²SCAN and PBEsol and LAK and PBEsol+SOC this cell or the clean one lacks the second, refined self-consistent run, so their difference is less sure.", "r²SCAN": 0.162, "PBEsol": 0.149, "LAK": 0.183, "PBEsol+SOC": 0.144}, {"member": "Al", "note": "The clean boundary has 0.604 fΩ m² in r²SCAN. In r²SCAN and PBEsol and LAK and PBEsol+SOC this cell or the clean one lacks the second, refined self-consistent run, so their difference is less sure.", "r²SCAN": 0.135, "PBEsol": 0.121, "LAK": 0.15, "PBEsol+SOC": 0.119}, {"member": "B", "note": "The clean boundary has 0.604 fΩ m² in r²SCAN. In r²SCAN and PBEsol and LAK and PBEsol+SOC this cell or the clean one lacks the second, refined self-consistent run, so their difference is less sure.", "r²SCAN": 0.034, "PBEsol": 0.028, "LAK": 0.041, "PBEsol+SOC": 0.029}, {"member": "C", "note": "The clean boundary has 0.604 fΩ m² in r²SCAN. In r²SCAN and PBEsol and LAK and PBEsol+SOC this cell or the clean one lacks the second, refined self-consistent run, so their difference is less sure.", "r²SCAN": -0.018, "PBEsol": -0.024, "LAK": -0.014, "PBEsol+SOC": -0.01}, {"member": "Cl", "note": "The clean boundary has 0.604 fΩ m² in r²SCAN. In r²SCAN and PBEsol and LAK and PBEsol+SOC this cell or the clean one lacks the second, refined self-consistent run, so their difference is less sure.", "r²SCAN": 0.154, "PBEsol": 0.14, "LAK": 0.172, "PBEsol+SOC": 0.146}, {"member": "Co", "r²SCAN": 0.104, "PBEsol": 0.05, "LDA": 0.034}, {"member": "Cu", "note": "The clean boundary has 0.604 fΩ m² in r²SCAN. In r²SCAN and PBEsol and LAK and PBEsol+SOC this cell or the clean one lacks the second, refined self-consistent run, so their difference is less sure.", "r²SCAN": 0.139, "PBEsol": 0.128, "LAK": 0.155, "PBEsol+SOC": 0.122}, {"member": "F", "note": "The clean boundary has 0.604 fΩ m² in r²SCAN. From its start at the searched site the grains slid by 0.4 Å, and neighbours' distances changed by up to 0.4 Å. So the boundary has changed its form, and the added resistance includes that. In r²SCAN and PBEsol and LAK and PBEsol+SOC this cell or the clean one lacks the second, refined self-consistent run, so their difference is less sure.", "r²SCAN": 0.152, "PBEsol": 0.138, "LAK": 0.17, "PBEsol+SOC": 0.135}, {"member": "H", "note": "The clean boundary has 0.604 fΩ m² in r²SCAN. In r²SCAN and PBEsol and LAK and PBEsol+SOC this cell or the clean one lacks the second, refined self-consistent run, so their difference is less sure.", "r²SCAN": 0.025, "PBEsol": 0.023, "LAK": 0.027, "PBEsol+SOC": 0.026}, {"member": "Mg", "note": "The clean boundary has 0.604 fΩ m² in r²SCAN. In r²SCAN and PBEsol and LAK and PBEsol+SOC this cell or the clean one lacks the second, refined self-consistent run, so their difference is less sure.", "r²SCAN": 0.224, "PBEsol": 0.206, "LAK": 0.251, "PBEsol+SOC": 0.2}, {"member": "Mn", "r²SCAN": 0.164, "PBEsol": 0.131, "LDA": 0.123}, {"member": "Mo", "note": "The clean boundary has 0.604 fΩ m² in r²SCAN. In r²SCAN and PBEsol and LAK and PBEsol+SOC this cell or the clean one lacks the second, refined self-consistent run, so their difference is less sure.", "r²SCAN": 0.122, "PBEsol": 0.117, "LAK": 0.128, "PBEsol+SOC": 0.115}, {"member": "N", "note": "The clean boundary has 0.604 fΩ m² in r²SCAN. In r²SCAN and PBEsol and LAK and PBEsol+SOC this cell or the clean one lacks the second, refined self-consistent run, so their difference is less sure.", "r²SCAN": -0.034, "PBEsol": -0.041, "LAK": -0.03, "PBEsol+SOC": -0.025}, {"member": "O", "note": "The clean boundary has 0.604 fΩ m² in r²SCAN. In r²SCAN and PBEsol and LAK and PBEsol+SOC this cell or the clean one lacks the second, refined self-consistent run, so their difference is less sure.", "r²SCAN": 0.199, "PBEsol": 0.181, "LAK": 0.223, "PBEsol+SOC": 0.182}, {"member": "P", "note": "The clean boundary has 0.604 fΩ m² in r²SCAN. From its start at the searched site the grains slid by 0.4 Å, and neighbours' distances changed by up to 0.3 Å. So the boundary has changed its form, and the added resistance includes that. In r²SCAN and PBEsol and LAK and PBEsol+SOC this cell or the clean one lacks the second, refined self-consistent run, so their difference is less sure.", "r²SCAN": 0.207, "PBEsol": 0.186, "LAK": 0.231, "PBEsol+SOC": 0.179}, {"member": "Ru", "note": "The clean boundary has 0.604 fΩ m² in r²SCAN. In r²SCAN and PBEsol and LAK and PBEsol+SOC this cell or the clean one lacks the second, refined self-consistent run, so their difference is less sure.", "r²SCAN": 0.028, "PBEsol": 0.029, "LAK": 0.027, "PBEsol+SOC": 0.024}, {"member": "S", "note": "The clean boundary has 0.604 fΩ m² in r²SCAN. From its start at the searched site the grains slid by 0.4 Å, and neighbours' distances changed by up to 0.3 Å. So the boundary has changed its form, and the added resistance includes that. In r²SCAN and PBEsol and LAK and PBEsol+SOC this cell or the clean one lacks the second, refined self-consistent run, so their difference is less sure.", "r²SCAN": 0.196, "PBEsol": 0.177, "LAK": 0.221, "PBEsol+SOC": 0.181}, {"member": "Si", "note": "The clean boundary has 0.604 fΩ m² in r²SCAN. In r²SCAN and PBEsol and LAK and PBEsol+SOC this cell or the clean one lacks the second, refined self-consistent run, so their difference is less sure.", "r²SCAN": 0.073, "PBEsol": 0.057, "LAK": 0.087, "PBEsol+SOC": 0.061}, {"member": "Sn", "note": "The clean boundary has 0.604 fΩ m² in r²SCAN. In r²SCAN and PBEsol and LAK and PBEsol+SOC this cell or the clean one lacks the second, refined self-consistent run, so their difference is less sure.", "r²SCAN": 0.32, "PBEsol": 0.294, "LAK": 0.363, "PBEsol+SOC": 0.275}, {"member": "Ta", "note": "The clean boundary has 0.604 fΩ m² in r²SCAN. In r²SCAN and PBEsol and LAK and PBEsol+SOC this cell or the clean one lacks the second, refined self-consistent run, so their difference is less sure.", "r²SCAN": 0.156, "PBEsol": 0.148, "LAK": 0.167, "PBEsol+SOC": 0.144}, {"member": "Ti", "note": "The clean boundary has 0.604 fΩ m² in r²SCAN. In r²SCAN and PBEsol and LAK and PBEsol+SOC this cell or the clean one lacks the second, refined self-consistent run, so their difference is less sure.", "r²SCAN": 0.164, "PBEsol": 0.155, "LAK": 0.173, "PBEsol+SOC": 0.151}, {"member": "W", "note": "The clean boundary has 0.604 fΩ m² in r²SCAN. In r²SCAN and PBEsol and LAK and PBEsol+SOC this cell or the clean one lacks the second, refined self-consistent run, so their difference is less sure.", "r²SCAN": 0.128, "PBEsol": 0.123, "LAK": 0.136, "PBEsol+SOC": 0.123}, {"member": "Zn", "note": "The clean boundary has 0.604 fΩ m² in r²SCAN. In r²SCAN and PBEsol and LAK and PBEsol+SOC this cell or the clean one lacks the second, refined self-consistent run, so their difference is less sure.", "r²SCAN": 0.198, "PBEsol": 0.182, "LAK": 0.222, "PBEsol+SOC": 0.173}], "agreement": {"margin": 0.018, "PBEsol against r²SCAN": {"on_each_member's_sign": {"agree": 22, "disagree": 0, "too_close_to_tell": 1}, "on_each_pair's_order": {"agree": 209, "disagree": 0, "too_close_to_tell": 44}, "mean_difference": -0.0145, "mean_absolute_difference_as_percent_of_the_mean_size": 10.7, "mean_absolute_difference_in_changes_between_members_as_percent_of_their_mean_size": 12.8}, "LAK against r²SCAN": {"on_each_member's_sign": {"agree": 20, "disagree": 0, "too_close_to_tell": 1}, "on_each_pair's_order": {"agree": 177, "disagree": 0, "too_close_to_tell": 33}, "mean_difference": 0.0152, "mean_absolute_difference_as_percent_of_the_mean_size": 11.2, "mean_absolute_difference_in_changes_between_members_as_percent_of_their_mean_size": 12.2}, "PBEsol+SOC against r²SCAN": {"on_each_member's_sign": {"agree": 20, "disagree": 0, "too_close_to_tell": 1}, "on_each_pair's_order": {"agree": 177, "disagree": 0, "too_close_to_tell": 33}, "mean_difference": -0.0129, "mean_absolute_difference_as_percent_of_the_mean_size": 10.7, "mean_absolute_difference_in_changes_between_members_as_percent_of_their_mean_size": 13.9}, "LDA against r²SCAN": {"on_each_member's_sign": {"agree": 2, "disagree": 0}, "on_each_pair's_order": {"agree": 1, "disagree": 0}, "mean_difference": -0.0555, "mean_absolute_difference_as_percent_of_the_mean_size": 41.4, "mean_absolute_difference_in_changes_between_members_as_percent_of_their_mean_size": 48.3}}}]}